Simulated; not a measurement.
{"fragment": "SiIOC(CH3)(CHC(CH3)(O))", "formula": "SiC5H7O2I", "face": "NiSi(111)", "about": "Part of a network of reactions for the thermal atomic layer deposition of NiSi on itself. The slab was cut from the crystal at rev-vdW-DF2's lattice (a = 5.156, b = 3.364, c = 5.600 Å), and is 8.2 Å thick, with its lowest 57% of atoms held and Ni and Si outermost. In rev-vdW-DF2 it had the lowest surface energy, by only 1 to 3%, of 39 endings of 9 low-index faces that aren't polar, each in its smallest cell, at chemical potentials midway between those of the film's equilibria with its two neighbouring solids. In rev-vdW-DF2's tests of this slab with Cl, CO and an adatom, a finer k-mesh than the energies' moved an energy of adsorption by up to 0.01 eV (0.8%), a wider cell (where the site was the same) by 0.009 eV (0.7%), and more held layers by 0.03 eV (2.3%), where the percentages are of those energies' mean size.", "method": "Plane-wave PAW DFT. rev-vdW-DF2 made the structures and vibrations, from starts that learned potentials proposed, and r²SCAN+rVV10, optB88-vdW and RPBE are single points on those structures. optB88-vdW is close kin to rev-vdW-DF2, so their agreement shows little, and RPBE has no dispersion, so it binds large fragments too weakly. A star marks what is adsorbed. Each fragment is alone in its cell on a clean face, where a film that grows is crowded and rough. Energies are electronic, with no zero-point energy unless they say so. The slab is Ni42Si48, with its lowest 51 atoms held, in a cell of 1.16 nm² by 25 Å, with a dipole correction. Its k-mesh is 2×2 shifted for structures and 3×3 shifted for energies, which are extrapolated from a Gaussian smearing of 0.2 eV. Each energy had a search for lower electronic states. rev-vdW-DF2's also tested for a magnet, and the other methods have spin only where it found one. Free molecules and solids were relaxed in rev-vdW-DF2 too, in cells and meshes of their own, and each method has one cutoff for them and the slab. Atoms count as bonded within 1.22 times the sum of their covalent radii plus 0.1 Å, and hollows of different stacking aren't told apart. Wavenumbers are with the slab held still, so by the reduced mass the stretch of a bond to one of its atoms is too low, by up to about half where that atom is much the lighter.", "search": "The learned potential PET-MAD relaxed 112 starts, which were made by docking it at random sites. It then tried 96 changes to the lowest. Another learned potential relaxed 144 more starts. DFT relaxed 4 of the proposed structures.", "known_errors": ["Against 9 binding energies of H, O and small molecules on Ru, Rh and Ir, derived from measurements, the mean absolute error was 0.33 eV (29% of the mean size) in rev-vdW-DF2, 0.49 (43%) in r²SCAN+rVV10, 0.33 (29%) in optB88-vdW and 0.29 (25%) in RPBE. In rev-vdW-DF2, all of them were too strong. RPBE's error is mostly that of NH₃ and two alkanes, which it binds too weakly or not at all. In rev-vdW-DF2, 7 differences between them of over 0.2 eV (0.61 on average) were 25% off, and 100% had the right sign. So rev-vdW-DF2 missed our pass mark (0.2 eV and 25%, with differences under 50% off and 85% right in sign). Trends between faces are barely tested. No measured case had a halogen, a precursor or a large ligand, or was on Mo or a compound.", "A random 75 early fragments were searched again, about three times as hard and from another seed. In rev-vdW-DF2 that found a state over 0.1 eV lower (3% of a mean formation energy) in 6 of them, by at most 0.8 eV. The larger ones among them had had about 50 to 65 starts on PET-MAD, where later ones have 112."], "first_starts_that_became_something_else_on_PET-MAD": {"SiOC(CH3)(CHC(CH3)(O))* + I*": 17, "cyclo[C(CH3)CHC(CH3)OSiIO]*": 14, "acac* + SiI*": 4, "cyclo[C(CH3)CHC(CH3)OSiO]* + I*": 2, "others": 5}, "formation_energy_eV": {"reaction": "5 CH4(g) + 2 H2O(g) + SiH4(g) + HI(g) → SiIOC(CH3)(CHC(CH3)(O))* + 11 H2(g)", "rev-vdW-DF2": 1.7, "r²SCAN+rVV10": 2.0, "optB88-vdW": 1.54, "RPBE": 4.69, "range": "3.15 eV, 127% of their mean size (0.46 eV without RPBE)", "signs": "agree"}, "in_rev-vdW-DF2": {"bonded": "C to 1 Si (×3); O to 1 Si; Si to 2 Si", "bonds_to_the_slab_Å": {"C5–Si(s)": [1.98], "O6–Si(s)": [1.69], "C7–Si(s)": [1.96], "C9–Si(s)": [2.01], "Si15–Si(s)": [2.34, 2.49]}, "own_bonds_Å": {"C1–C5": 1.52, "C5–O6": 1.47, "C5–C7": 1.57, "C7–C9": 1.57, "C9–C10": 1.52, "C9–O14": 1.46, "O14–Si15": 1.66, "Si15–I16": 2.49}, "bader_charge_e": -2.48, "bader_charges_e": {"C1": 0.04, "C5": -0.12, "O6": -1.28, "C7": -0.6, "C9": -0.08, "C10": 0.03, "O14": -1.32, "Si15": 1.24, "I16": -0.48}, "work_function_eV": {"clean": 4.92, "with_it": 4.88}, "largest_move_of_a_slab_atom_Å": 0.42, "poses_and_their_eV_above_it_on_the_structures_mesh": [["C to 1 Si (×3); O to 1 Si; Si to 2 Si", 0.0], ["O to 1 Si; C to 1 Si (×2); Si to 2 Si", 0.13], ["C to 1 Si (×2); O to 1 Si; Si to 1 Ni and 3 Si", 0.16], ["O to 1 Si; C to 1 Si; Si to 2 Si", 0.22]], "structure_Å": "C1 0.00 0.00 2.62; H2 0.29 1.06 2.55; H3 -1.09 -0.04 2.63; H4 0.39 -0.41 3.56; C5 0.61 -0.74 1.43; O6 2.02 -0.32 1.44; C7 0.58 -2.31 1.45; H8 1.25 -2.64 2.27; C9 -0.76 -3.12 1.60; C10 -1.82 -2.54 2.53; H11 -2.65 -3.26 2.62; H12 -1.40 -2.37 3.54; H13 -2.24 -1.60 2.15; O14 -0.41 -4.39 2.22; Si15 -0.44 -5.93 1.61; I16 -0.37 -7.37 3.63; Si(s) -0.26 -0.30 -0.29; Si(s) 2.80 0.11 0.01; Si(s) 1.44 -2.81 -0.24; Si(s) -1.47 -3.49 -0.24; Si(s) -1.95 -6.93 -0.09; Si(s) 1.21 -6.08 -0.05"}, "run_times": ["a search for a fragment's poses with the learned potential PET-MAD (106 atoms): 988 s on 16 vCPUs (AMD EPYC).", "relaxations with a learned potential, and not DFT (106 atoms): 31 s on one shared H100.", "rev-vdW-DF2 relaxation of a slab, 5 runs (90 to 106 atoms): 40 to 464 s each on 16 vCPUs (AMD EPYC, Intel Xeon).", "rev-vdW-DF2 single point on a slab, with a search for lower electronic states, 3 runs (90 to 106 atoms): 27 to 879 s each on 16 vCPUs (AMD EPYC, Intel Xeon).", "r²SCAN+rVV10 single point on a slab, with a search for lower electronic states, 2 runs (90 to 106 atoms): 126 to 257 s each on 16 vCPUs (AMD EPYC).", "optB88-vdW single point on a slab, with a search for lower electronic states, 2 runs (90 to 106 atoms): 44 to 91 s each on 16 vCPUs (AMD EPYC, Intel Xeon).", "RPBE single point on a slab, with a search for lower electronic states, 2 runs (90 to 106 atoms): 29 to 130 s each on 16 vCPUs (AMD EPYC, Intel Xeon).", "rev-vdW-DF2 force constants of an adsorbate by finite differences in the DFT code, 3 runs (106 atoms): 400 to 1,876 s each on 16 vCPUs (AMD EPYC, Intel Xeon)."]}